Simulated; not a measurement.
{"formula": "Na2TlSbCl6", "space_group": "R3", "property": "effective masses", "method": {"name": "r²SCAN+rVV10 without spin–orbit coupling or phonons, as the bare bands' conductivity masses, averaged over each edge's carriers at 300 K", "program": "The DFT code and BoltzTraP2 26.3.1", "known_error": "Without spin–orbit coupling, masses in compounds of Tl, Pb, Bi, Po or At can be far off, and in our tests on two lead chalcogenides were about four times the measured ones or more."}, "notes": ["A carrier's mass is the harmonic mean over directions.", "The distance to the next band is the least at one k-point, among the states within 0.1 eV of the edge.", "Spin–orbit coupling on its heavy atoms can change the masses markedly.", "Coordinates of k are in the reciprocal axes of the conventional cell.", "The remaining notes are on the crystal's structure and ground state.", "Without spin–orbit coupling, the gap in r²SCAN+rVV10 of a halide of Tl or Pb is typically about 10% too narrow.", "With spin–orbit coupling a gap in r²SCAN+rVV10 is usually too narrow, so it needn't be nearer the real one than the gap without."], "values": {"electron_mass_mₑ": 2.5, "electron_masses_by_direction_mₑ": {"in the ab plane": 2.5, "along c": 2.7}, "electron_density_of_states_mass_mₑ": 9.5, "effective_density_of_conduction_states_at_300_K_per_cm3": 7.4e+20, "conduction_bottom_at": "near k = (0.05, 0.33, 0.52)", "distance_to_the_next_conduction_band_eV": 0.0, "hole_mass_mₑ": 1.7, "hole_masses_by_direction_mₑ": {"in the ab plane": 1.7, "along c": 1.8}, "hole_density_of_states_mass_mₑ": 1.6, "effective_density_of_valence_states_at_300_K_per_cm3": 5e+19, "valence_top_at": "Γ", "distance_to_the_next_valence_band_eV": 0.79}, "structure": {"cell": {"a": 7.143, "c": 18.9}, "sites": [["Na", "3a", 0, 0, 0], ["Na", "3a", 0, 0, 0.4785], ["Tl", "3a", 0, 0, 0.1998], ["Sb", "3a", 0, 0, 0.6767], ["Cl", "9b", 0.0104, 0.3426, 0.7476], ["Cl", "9b", 0.0278, 0.6027, 0.2552]], "relaxed_in": "r²SCAN+rVV10", "starting_structure": "a calculated one from the Alexandria database"}, "ground_state": {"method": "r²SCAN+rVV10", "program": "dft", "energy_above_hull_meV_per_atom": 40, "magnetic_order": "none"}, "run_times": {"this_property": ["r²SCAN+rVV10 single point with band energies, 2 runs (10 atoms, 50 k-points): 5 s (bands at 1 k-point) and 13 s (bands at 40 k-points) on 4 vCPUs.", "r²SCAN+rVV10 single point with band energies, 4 runs (10 atoms, 50 k-points): from 13 s (bands at 271 k-points) to 23 s (bands at 320 k-points) on 16 vCPUs, summing to 77 s.", "BoltzTraP2, band interpolation and Boltzmann transport (10 atoms, 4 bands, 548 irreducible k-points): 5 s on 4 vCPUs (Intel Xeon).", "Together these used 22 vCPU-minutes."]}}